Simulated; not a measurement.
{"formula": "Y2MgNi4Ga3", "space_group": "P-4m2", "property": "magnetic moments under pressure", "method": {"name": "r²SCAN, from cells of slightly less and more volume with the shape and atoms relaxed, at 0 K", "program": "dft", "known_error": "In our tests of r²SCAN on three strongly magnetic metals, the net moment's fall with pressure was within 12% of the measured one in two of them, but three times too small in YFe₂, and in 29 crystals whose d ln m/d ln V was 1 or more, another meta-GGA found no magnetic order in half, and typically differed by a factor of two in the rest."}, "caution": "The crystal's structure or ground state is in some doubt; see the notes after the results.", "structure": {"cell": {"a": 3.976, "c": 10.405}, "sites": [["Y", "2g", 0, 0.5, 0.2593], ["Mg", "1a", 0, 0, 0], ["Ni", "1c", 0.5, 0.5, 0.5], ["Ni", "1d", 0, 0, 0.5], ["Ni", "2g", 0, 0.5, 0.8514], ["Ga", "1b", 0.5, 0.5, 0], ["Ga", "2g", 0, 0.5, 0.6239]], "relaxed_in": "r²SCAN", "starting_structure": "a calculated one from the Alexandria database"}, "values": {"log_moment_slope_with_log_volume": 2.97, "hydrostatic_bulk_modulus_GPa": 106}, "ground_state": {"method": "r²SCAN", "program": "dft", "energy_above_hull_meV_per_atom": 50, "magnetic_order": "antiferromagnetic", "kind_of_order_is_decided_in_this_method": false}, "notes_on_the_results": {"notes": ["With 2% less and more volume (steps of 0.02 in ln V), and the shape and atoms relaxed, in the same magnetic order, the pressure changes by +2.22 and −2.03 GPa, which is a bulk modulus of 106 GPa. Each 1% of volume changes a by 0.43% and c by 0.15%.", "The integral of the spin density's size, which is 0.07 μB per atom, changes by −6.22% when squeezed and by +5.68% when stretched, so d ln m/d ln V is 2.97.", "The remaining notes are on the crystal's structure and ground state.", "The magnetic order is undecided, since the lowest states are too close to rank with confidence. DFT often gives a metal weak moments that the real one lacks, so this one's may not be real."]}, "run_times": {"this_property": ["r²SCAN relaxation in a fixed cell, 7 runs (20 atoms, 324 k-points, spin-polarised): from 36 s (1 step) to 1.8 min (3 steps) on 16 vCPUs, summing to 8.6 min."]}}